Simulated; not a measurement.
{"formula": "YMgO", "space_group": "Cmce", "property": "plasma frequency and Fermi velocity", "method": {"name": "r²SCAN", "program": "The DFT code and BoltzTraP2 26.3.1", "known_error": "In our tests on 28 metals, its plasma frequencies missed the measured ones by 13% in the median and were mostly too high, most of all in the magnets Fe and FeSn, at 1.7 and 2.6 times the measured."}, "caution": "Some of these results are doubtful; see the notes after them.", "values": {"plasma_frequency_eV": null, "rms_fermi_velocity_1e5_m_per_s": null, "resistivity_times_mean_free_path_1e-16_ohm_m2": null}, "structure": {"cell": {"a": 15.836, "b": 5.633, "c": 5.65}, "sites": [["Y", "8d", 0.185, 0, 0], ["Mg", "8f", 0, 0.1838, 0.3257], ["O", "8e", 0.25, 0.2496, 0.25]], "relaxed_in": "r²SCAN", "starting_structure": "a calculated one from the Alexandria database"}, "ground_state": {"method": "r²SCAN", "program": "dft", "energy_above_hull_meV_per_atom": 66, "magnetic_order": "none"}, "notes_on_the_results": {"notes": ["The sums over the Fermi surface are at 300 K, without spin–orbit coupling. The plasma frequency is Drude's, unscreened. All electrons are taken to have one mean free path λ, which isn't calculated. Correlations that make electrons heavier are left out. The figures below failed a check, so they are only a guide, and aren't given as values.", "The plasma frequency is 2.82 eV along b, 2.67 along c and 0.37 along a, with a root mean square of 2.25. The root-mean-square velocity is 4.86 × 10⁵ m/s. On their own k-mesh, these sums have 0.17 states per eV and atom at the Fermi level.", "The resistivity times λ is 36.7 × 10⁻¹⁶ Ω m² along b, 39.7 along c and 1000 along a, with a harmonic mean of 56.1. A product of over 999 isn't given as a value, since it is only rough, and the k-mesh's noise can make it far too low.", "These figures aren't quite converged: between the two densest k-meshes that were used, the lowest, the middle and the highest plasma frequency differ by 0.02, 0.13 and 0.05 eV, and their root mean square by 3%.", "These figures fail our check of the slopes at some points, where the interpolated ones are about 7% too shallow.", "The remaining notes are on the crystal's structure and ground state.", "The ground state's bands, in r²SCAN, touch or overlap only slightly, and that functional can close a real gap."]}, "run_times": {"this_property": ["r²SCAN single point with band energies, 20 runs (12 atoms, 200 k-points): from 7 s (bands at 62 k-points) to 2.1 min (bands at 2,508 k-points) on 16 vCPUs, summing to 13 min.", "BoltzTraP2, band interpolation and Boltzmann transport, 5 runs (12 atoms, 4 bands): from 3 s (62 irreducible k-points) to 41 s (2,508 irreducible k-points) on 4 vCPUs (AMD EPYC), summing to 61 s.", "BoltzTraP2, band interpolation and Boltzmann transport, 2 runs (12 atoms, 4 bands): 3.2 min (7,250 irreducible k-points) and 14 min (14,432 irreducible k-points) on 32 vCPUs (Intel Xeon).", "Together these used 13 vCPU-hours."]}}